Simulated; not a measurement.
{"formula": "Ba2ScZrSe6", "space_group": "Fm-3m", "property": "relaxed structure and formation energy", "method": {"name": "r²SCAN+rVV10", "program": "dft"}, "notes": ["A learned potential took the relaxation's first steps, and DFT finished it. No distortion of lower symmetry was looked for, except any that an order of spins or orbitals brings, so the crystal may be unstable against one.", "The hull is built from a list of measured and predicted phases of these elements, in the same method. Most of those were relaxed by a learned potential and then loosely by DFT, which in a few left the potential's cell as it was.", "In our tests the cohesive energies of 22 transition metals missed by 0.4 eV per atom on average, and a compound carries its elements' errors in proportion.", "The states at the Fermi level are averaged over about 0.1 eV.", "The formation energy is relative to bcc Ba, hcp Sc (ferromagnetic in r²SCAN+rVV10, unlike the real metal; the moments lower that metal by about 40 meV per Sc atom), ω-Zr (lower in r²SCAN+rVV10 than its usual form) and trigonal Se.", "Our list of phases has no other structure of this formula, so none was compared."], "values": {"formation_energy_eV_per_atom": -1.868, "energy_above_hull_meV_per_atom": 112, "cohesive_energy_eV_per_atom": 4.95, "band_gap_eV": 0.0, "states_at_fermi_level_per_eV_per_atom": 0.36, "unenhanced_sommerfeld_coefficient_mJ_per_K2_per_mol_of_atoms": 0.84, "density_g_per_cm3": 5.17, "volume_Å3_per_atom": 28.42, "magnetic_order": "none", "dimensions_of_bonding": 3, "is_polar": false, "nearest_neighbours_Å": {"Sc–Se": 2.6, "Zr–Se": 2.62, "Ba–Se": 3.69}, "neighbours": {"Ba": "12 Se at 3.69 Å [BaSe₁₂ cuboctahedron]", "Sc": "6 Se at 2.60 Å [ScSe₆ octahedron]", "Zr": "6 Se at 2.62 Å [ZrSe₆ octahedron]", "Se": "1 Sc at 2.60 Å, 1 Zr at 2.62 Å (Sc–Se–Zr 180°) and 4 Ba at 3.69 Å"}, "lowest_mixture_of_other_formulas": [{"formula": "BaZrSe3", "space_group": "Pnma", "share_of_atoms": 0.458, "formation_energy_eV_per_atom": -1.963, "structure_is_from": "the Materials Project"}, {"formula": "BaSc2Se4", "space_group": "Pnma", "share_of_atoms": 0.35, "formation_energy_eV_per_atom": -2.143, "structure_is_by_analogy": true}, {"formula": "BaSe3", "space_group": "P-42_1m", "share_of_atoms": 0.1, "formation_energy_eV_per_atom": -1.266, "structure_is_from": "the Materials Project"}, {"formula": "Ba4ZrSe6", "space_group": "R-3c", "share_of_atoms": 0.092, "formation_energy_eV_per_atom": -2.215, "structure_is_by_analogy": true}], "energy_above_that_mixture_meV_per_atom": 112}, "structure": {"cell": {"a": 10.437}, "sites": [["Ba", "8c", 0.25, 0.25, 0.25], ["Sc", "4a", 0, 0, 0], ["Zr", "4b", 0.5, 0.5, 0.5], ["Se", "24e", 0.2494, 0, 0]], "relaxed_in": "r²SCAN+rVV10", "before_relaxation": {"source": "a calculated one from the Alexandria database", "space_group": "Fm-3m", "cell": {"a": 10.542}, "sites": [["Ba", "8c", 0.25, 0.25, 0.25], ["Sc", "4a", 0, 0, 0], ["Zr", "4b", 0.5, 0.5, 0.5], ["Se", "24e", 0.2493, 0, 0]]}}, "notes_on_the_results": {"notes": ["Through its 12 Se, Ba shares faces with 6 Ba, 4 Sc and 4 Zr, and corners with 12 Ba. Through its 6 Se, Sc shares faces with 8 Ba, and corners with 6 Zr. Through its 6 Se, Zr shares faces with 8 Ba, and corners with 6 Sc.", "No lower state came from starting with parallel spins."], "on_the_method": {"known_error": "On compounds with a large volume per atom in our tests, it missed measured formation enthalpies by 0.06 eV per atom and volumes by 1.7% on average. Its competing phases and elements may have used any of our builds. Put on one zero, their energies agreed within 0.13 meV per atom in nine of ten, but about one magnetic run in fifty ended in another state."}}, "run_times": {"relaxation_and_ground_state": ["The learned potential PET-MAD, first guess at the structure, which DFT may not use (10 atoms): 9 s on 4 vCPUs (AMD EPYC).", "r²SCAN+rVV10 single point, 5 runs (10 atoms): from 6 s (5×5×5 k-mesh, light settings) to 12 s (5×5×5 k-mesh, spin-polarised, light settings) on 4 vCPUs, summing to 49 s.", "r²SCAN+rVV10 relaxation (10 atoms, 5×5×5 k-mesh, 5 steps): 12 s on 4 vCPUs (AMD EPYC).", "r²SCAN+rVV10 single point with band energies (10 atoms, 6×6×6 k-mesh, bands at 47 k-points): 5 s on 16 vCPUs (AMD EPYC).", "Together these used 6.0 vCPU-minutes."]}}